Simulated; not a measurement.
{"formula": "CsCd5Cl11", "space_group": "C2/m", "property": "refractive index and optical absorption", "method": {"name": "r²SCAN+rVV10 by independent particles, moved to HSE06's gap, without excitons, local fields, phonons or spin–orbit coupling", "program": "dft", "known_error": "In our tests on 54 crystals with direct gaps over 1.2 eV, it missed the refractive index measured below the gap by 3% on average, while Abbe numbers were about a quarter too high, and absorption near the edge was often only half the measured."}, "notes": ["The onsets rest on HSE06's gap, which is too narrow in such halides, and leave out excitons, which lower a real edge and so take back part of that error. In our tests on five, that gap lay from 1.5 eV under the measured edge of absorption to 0.3 above it.", "The remaining notes are on the crystal's structure and ground state.", "The gap of a halide in r²SCAN+rVV10 is typically 25 to 35% too narrow, by our tests."], "values": {"refractive_index_at_long_wavelengths": 1.79, "electronic_permittivity": 3.21, "refractive_index_at_589_nm": 1.82, "refractive_index_at_589_nm_by_polarisation": {"at 24° from a": 1.8, "along b": 1.81, "at 47° from c": 1.86}, "birefringence_at_long_wavelengths": 0.055, "birefringence_at_589_nm": 0.06, "abbe_number": 35, "onset_of_direct_absorption_at_1_per_μm_eV": 4.9, "onset_above_band_gap_eV": 0.45, "onset_of_direct_absorption_at_10_per_μm_eV": 5.59, "direct_absorption_at_589_nm_per_μm": 0, "efficiency_of_an_ideal_solar_cell_0.5_μm_thick_by_direct_absorption_percent": 0.0}, "structure": {"cell": {"a": 9.768, "b": 13.902, "c": 7.482, "beta": 113.28}, "sites": [["Cs", "2a", 0, 0, 0], ["Cd", "2b", 0, 0.5, 0], ["Cd", "8j", 0.2156, 0.1482, 0.6414], ["Cl", "2c", 0, 0, 0.5], ["Cl", "4i", 0.3752, 0, 0.6109], ["Cl", "8j", 0.0766, 0.2164, 0.3144], ["Cl", "8j", 0.1972, 0.372, 0.0043]], "relaxed_in": "r²SCAN+rVV10", "starting_structure": "a calculated one from the Alexandria database"}, "ground_state": {"method": "r²SCAN+rVV10", "program": "dft", "energy_above_hull_meV_per_atom": 66, "magnetic_order": "none"}, "notes_on_the_results": {"notes": ["Every transition is moved up by 0.82 eV, which makes the least direct gap 4.61 eV, as in HSE06. The band gap in HSE06 is 4.45 eV, and without phonons nothing is absorbed between the two.", "The transition across r²SCAN+rVV10's least direct gap, at Γ, is weak: its Kane energy 2|p|²/m is 0.78 eV, as a mean over polarisations. The first transition at that point whose mean Kane energy is 1 eV or more lies 0.40 eV higher.", "Some polarisation reaches 1 per μm at 4.64 eV, and at 5.27 eV all of them do, a spread of 0.63 eV. The first polarisation lies along b and the last perpendicular to the ab plane, 90° apart.", "Up to 12 eV, the mean ε₂, smoothed by 0.1 eV, has peaks of 2.8 at 7.4 eV, 4.0 at 8.3 eV and 3.6 at 11.2 eV."]}, "run_times": {"this_property": ["HSE06 single point with band energies (17 atoms, 18 k-points, bands at 4 k-points): 34 s on 16 vCPUs (Intel Xeon).", "r²SCAN+rVV10 single point with independent-particle optics (17 atoms, 36 k-points, 177 bands, k·p interpolation between the k-points): 1.9 min on 4 vCPUs (Intel Xeon).", "r²SCAN+rVV10 single point with independent-particle optics (17 atoms, 36 k-points, 1 k-point for the optics, 41 empty bands): 54 s on 4 vCPUs (Intel Xeon).", "Together these used 20 vCPU-minutes."]}}